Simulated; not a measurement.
{"formula": "Ni3Rh4Ir", "space_group": "C2/m", "property": "plasma frequency and Fermi velocity", "method": {"name": "r²SCAN", "program": "The DFT code and BoltzTraP2 26.3.1", "known_error": "In our tests on 28 metals, its plasma frequencies missed the measured ones by 13% in the median and were mostly too high, most of all in the magnets Fe and FeSn, at 1.7 and 2.6 times the measured."}, "notes": ["The sums over the Fermi surface are at 300 K, without spin–orbit coupling. The plasma frequency is Drude's, unscreened. All electrons are taken to have one mean free path λ, which isn't calculated. Correlations that make electrons heavier are left out.", "These are the figures of the magnetic order that is given, and can change much with that order.", "The remaining notes are on the crystal's structure and ground state.", "r²SCAN can give a metal moments that are too large, or that the real one lacks, and can choose the wrong order."], "caution": "Some of these results are doubtful; see the notes after them.", "values": {"plasma_frequency_eV": 4.68, "rms_fermi_velocity_1e5_m_per_s": 3.11, "resistivity_times_mean_free_path_1e-16_ohm_m2": 7.84, "lowest_plasma_frequency_eV": 4.28, "highest_plasma_frequency_eV": 4.98, "resistivity_times_mean_free_path_along_best_axis_1e-16_ohm_m2": 7.21, "resistivity_times_mean_free_path_along_worst_axis_1e-16_ohm_m2": 8.88, "spin_polarisation_of_current_percent": -36}, "structure": {"cell": {"a": 8.29, "b": 3.72, "c": 7.452, "beta": 116.9}, "sites": [["Ni", "2a", 0, 0, 0], ["Ni", "4i", 0.4981, 0, 0.2474], ["Rh", "4i", 0.2475, 0, 0.3724], ["Rh", "4i", 0.253, 0, 0.8786], ["Ir", "2c", 0, 0, 0.5]], "relaxed_in": "r²SCAN", "starting_structure": "a calculated one from the Alexandria database"}, "ground_state": {"method": "r²SCAN", "program": "dft", "energy_above_hull_meV_per_atom": 40, "magnetic_order": "ferromagnetic"}, "notes_on_the_results": {"notes": ["The plasma frequency is 4.98 eV at 11° from c, 4.76 along b and 4.28 at 11° from the normal to the bc plane, with a root mean square of 4.68.", "The resistivity times λ is 7.21 × 10⁻¹⁶ Ω m² at 12° from c, 7.62 along b and 8.88 at 12° from the normal to the bc plane, with a harmonic mean of 7.84.", "The mean plasma frequency is 2.65 eV for the majority spin and 3.86 eV for the minority spin, which add in squares. In these sums the two spins have 0.40 and 0.71 states per eV and atom, with root-mean-square velocities of 2.92 and 3.21 × 10⁵ m/s. With one relaxation time, the current's spin polarisation is 36%, in favour of the minority spin.", "A check of the slopes at some points suggests that the interpolation makes the plasma frequency about 6% too low."]}, "run_times": {"this_property": ["r²SCAN single point with band energies, 46 runs (8 atoms, 960 k-points, spin-polarised): from 20 s (bands at 490 k-points) to 89 s (bands at 480 k-points) on 16 vCPUs, summing to 26 min.", "BoltzTraP2, band interpolation and Boltzmann transport, 3 runs (8 atoms): from 5 s (18 bands, 222 irreducible k-points) to 16 s (18 bands, 1,440 irreducible k-points) on 4 vCPUs (AMD EPYC), summing to 28 s.", "BoltzTraP2, band interpolation and Boltzmann transport, 2 runs (8 atoms, 18 bands): 51 s (4,437 irreducible k-points) and 6.6 min (12,751 irreducible k-points) on 32 vCPUs.", "Together these used 11 vCPU-hours."]}}